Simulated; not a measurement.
{"formula": "Cs2LaUSe4", "space_group": "P2/m", "property": "refractive index and optical absorption", "method": {"name": "r²SCAN+rVV10 by independent particles, moved to HSE06's gap, without excitons, local fields, phonons or spin–orbit coupling", "program": "dft", "known_error": "We have no test on magnets, and in our tests on 54 other crystals with direct gaps over 1.2 eV, it missed the refractive index measured below the gap by 3% on average."}, "notes": ["Spin–orbit coupling, which is left out, splits a partly filled f shell, and may change the gap and this spectrum markedly.", "The onsets share the error of HSE06's gap. We have no test on such magnets, and in our tests on four magnetic dioxides of actinides HSE06 missed the measured gap by 0.3 eV on average.", "The remaining notes are on the crystal's structure and ground state.", "A partly filled 5f shell has several states in r²SCAN, and a calculation can end in one that is up to 0.1 eV per atom above the lowest, with another gap and another ranking of the magnetic orders.", "The ground state's moments on uranium are the spins alone, without the orbital moments that spin–orbit coupling brings. The real moments on uranium, and their order, may be quite different, or they may vanish.", "r²SCAN puts the filled 5f levels of uranium too high and the empty ones too low, so the real gap may be much wider than r²SCAN's.", "r²SCAN+rVV10 can choose the wrong magnetic order, or give one to a crystal that really has none."], "caution": "The crystal's structure or ground state is in some doubt; see the notes after the results.", "values": {"refractive_index_at_long_wavelengths": 2.46, "electronic_permittivity": 6.04, "refractive_index_at_589_nm": 2.13, "refractive_index_at_589_nm_by_polarisation": {"along b": 1.98, "at 4° from a": 2.13, "nearly perpendicular to the ab plane": 2.27}, "birefringence_at_long_wavelengths": 0.358, "birefringence_at_589_nm": 0.291, "abbe_number": null, "onset_of_direct_absorption_at_1_per_μm_eV": 0.99, "onset_above_band_gap_eV": 0.07, "onset_of_direct_absorption_at_10_per_μm_eV": 3.66, "direct_absorption_at_589_nm_per_μm": 3.4, "efficiency_of_an_ideal_solar_cell_0.5_μm_thick_by_direct_absorption_percent": 28.1}, "structure": {"cell": {"a": 7.63, "b": 4.402, "c": 8.701, "beta": 106.97}, "sites": [["Cs", "1a", 0, 0, 0], ["Cs", "1e", 0.5, 0.5, 0], ["La", "1f", 0, 0.5, 0.5], ["U", "1g", 0.5, 0, 0.5], ["Se", "2m", 0.2362, 0, 0.6926], ["Se", "2n", 0.2739, 0.5, 0.3087]], "relaxed_in": "r²SCAN+rVV10", "starting_structure": "a calculated one from the Alexandria database"}, "ground_state": {"method": "r²SCAN+rVV10", "program": "dft", "energy_above_hull_meV_per_atom": 2, "magnetic_order": "ferromagnetic", "kind_of_order_is_decided_in_this_method": false}, "notes_on_the_results": {"notes": ["Every transition is moved up by 0.73 eV, which makes the least direct gap 0.94 eV, as in HSE06. That is also its band gap, to within 0.02 eV.", "The transition across r²SCAN+rVV10's least direct gap, at Γ, is weak: its Kane energy 2|p|²/m is 0.01 eV, as a mean over polarisations. The first transition at that point whose mean Kane energy is 1 eV or more lies 2.57 eV higher.", "Some polarisation reaches 1 per μm at 0.96 eV, and at 1.10 eV all of them do, a spread of 0.14 eV. The first polarisation lies at 8° from a and the last nearly perpendicular to the ab plane, 79° apart.", "Up to 8 eV, the mean ε₂, smoothed by 0.1 eV, has peaks of 2.5 at 1.3 eV, 1.2 at 2.4 eV, 5.7 at 5.0 eV and 8.1 at 7.5 eV.", "Light of 589 nm lies above the direct gap, so the index there is the real part of a complex one, which we haven't tested and which can change fast with the wavelength. The mean index doesn't rise from 656 nm to 486, where it is 2.17 and 2.12, so it has no Abbe number.", "Sunlight (AM1.5G) offers 52.1 mA/cm² above the band gap of 0.92 eV, of which a film 500 nm thick on a mirror, with no reflection at its front, absorbs 48.5. With only the radiative loss of a perfect absorber with that gap, a film's efficiency would be 28.1%. That is as uncertain as the absorption near the edge.", "The shift exceeds the gap that it corrects, so the strength of the absorption near the edge is uncertain. Where that absorption is strong, the index is uncertain too, even at long wavelengths. In a magnet one shift for all transitions is crude, and those within an ion's own shell, which colour many such crystals, are missing. With uranium, spin–orbit coupling could lower the edge by anything from almost nothing to about 1.2 eV, and no value from this spectrum is corrected for that. If p, d or f levels of uranium form a band edge, spin–orbit coupling mixes them, which can brighten a weak or forbidden transition, though not one that parity forbids, and can shrink the spread between polarisations. r²SCAN+rVV10 misplaces the f levels of La and uranium, so the transitions from or to them are unreliable.", "The remaining notes are on the crystal's structure and ground state.", "The magnetic order is undecided, since the states that were compared may fill their orbitals differently."]}, "run_times": {"this_property": ["HSE06 single point with band energies, 3 runs (8 atoms, 45 k-points, bands at 7 k-points, spin-polarised): 7.4 to 16 min each on 16 vCPUs (Intel Xeon), summing to 33 min.", "PBEsol+U single point, 2 runs (8 atoms, 12 k-points, spin-polarised): 9 to 53 s each on 4 vCPUs (AMD EPYC).", "PBEsol+U search for the lowest filling of the orbitals (8 atoms, 12 k-points, spin-polarised, light settings): 2.3 min on 4 vCPUs (Intel Xeon).", "r²SCAN+rVV10 single point with independent-particle optics (8 atoms, 320 k-points, 73 empty bands, k·p interpolation between the k-points, spin-polarised): 9.7 min on 32 vCPUs (AMD EPYC).", "r²SCAN+rVV10 single point with independent-particle optics (8 atoms, 320 k-points, 1 k-point for the optics, 36 empty bands, spin-polarised): 12 min on 16 vCPUs (Intel Xeon).", "Together these used 18 vCPU-hours."]}}